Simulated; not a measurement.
{"formula": "K3PbPu3S8", "space_group": "R-3m", "property": "band gap", "method": {"name": "HSE06, without phonons or spin–orbit coupling", "program": "dft", "known_error": "We have no test on such magnets, and in our tests on four magnetic dioxides of actinides HSE06 missed the measured gap by 0.3 eV on average."}, "notes": ["The least direct gap is taken within one spin.", "Spin–orbit coupling, which is left out, may narrow or close this gap.", "In our tests on 186 insulators with lead, it took 0.3 eV off the gap in the median, and up to 1.4.", "HSE06's band edges were sought on its k-mesh, at points where the ground state's bands lie at or near their edges, and where its own levels pointed to a narrower gap. So a place that symmetry doesn't fix is usually taken from those bands, and is only rough.", "HSE06 with spin–orbit coupling isn't set up here for magnets.", "Coordinates of k are in the reciprocal axes of the conventional cell.", "The remaining notes are on the crystal's structure and ground state.", "A partly filled 5f shell has several states in r²SCAN, and a calculation can end in one that is up to 0.1 eV per atom above the lowest, with another gap and another ranking of the magnetic orders.", "r²SCAN puts the filled 5f levels of plutonium too high and the empty ones too low, which can close a gap, and then makes its magnetic order unreliable.", "r²SCAN+rVV10 can give a metal moments that are too large, or that the real one lacks, and can choose the wrong order."], "caution": "Some of these results are doubtful; see the notes after them.", "values": {"band_gap_eV": 0.57, "gap_type": "indirect, but nearly direct", "valence_top_at": "zone-boundary point k = (0, 0.5, 1)", "conduction_bottom_at": "near k = (0.5, 0, 0)", "least_direct_gap_eV": 0.58, "least_direct_gap_at": "zone-boundary point k = (0, 0.5, 1)", "band_gap_with_spin_orbit_eV": null}, "structure": {"cell": {"a": 8.201, "c": 21.528}, "sites": [["K", "9d", 0.5, 0, 0.5], ["Pb", "3a", 0, 0, 0], ["Pu", "9e", 0.5, 0, 0], ["S", "6c", 0, 0, 0.2655], ["S", "18h", 0.1549, 0.8451, 0.5985]], "relaxed_in": "r²SCAN+rVV10", "starting_structure": "a calculated one from the Alexandria database"}, "ground_state": {"method": "r²SCAN+rVV10", "program": "dft", "energy_above_hull_meV_per_atom": 44, "band_gap_eV": 0.0, "band_gap_with_spin_orbit_eV": 0.0, "magnetic_order": "ferrimagnetic", "kind_of_order_is_decided_in_this_method": false}, "notes_on_the_results": {"notes": ["At their nearest, the two edges' k-points lie 0.29 Å⁻¹ apart.", "Both edges belong to the majority spin.", "HSE06's state is the lower of two that were found with the d or f orbitals filled differently, by 6 meV per atom.", "The structure was relaxed as a metal's, since r²SCAN+rVV10 leaves it no gap.", "The remaining notes are on the crystal's structure and ground state.", "The ground state's moments on plutonium are the spins alone, without the orbital moments that spin–orbit coupling brings. The real moments on plutonium, and their order, may be quite different, or they may vanish.", "The magnetic order is undecided, since the lowest states are too close to rank with confidence.", "In its magnetic order, a distortion shifts atoms by up to 0.01 Å, which is averaged out in the structure that is given."]}, "run_times": {"this_property": ["HSE06 single point with band energies, 3 runs (15 atoms, 48 k-points, spin-polarised): from 9.8 min (bands at 4 k-points) to 70 min (bands at 8 k-points) on 32 vCPUs (Intel Xeon), summing to 2.2 h.", "PBEsol+U single point, 2 runs (15 atoms, 9 k-points, spin-polarised): 20 to 39 s each on 4 vCPUs (Intel Xeon).", "PBEsol+U search for the lowest filling of the orbitals (15 atoms, 9 k-points, spin-polarised, light settings): 2.6 min on 4 vCPUs (Intel Xeon).", "Together these used 70 vCPU-hours."]}}